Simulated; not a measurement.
{"formula": "RbAuF6", "space_group": "R-3", "property": "Seebeck coefficient against doping and temperature", "of": {"carriers": "electrons"}, "method": {"name": "Boltzmann equation at a constant relaxation time, on HSE06's bands with spin–orbit coupling, as our own script fitted them to its levels and r²SCAN's", "program": "The DFT code and BoltzTraP2 26.3.1", "known_error": "In our only tests with gaps over 1 eV in r²SCAN, on three oxides and TiCoSb, whose gaps reach 2.2 eV, it fell short of all 14 measured coefficients, typically by a third."}, "notes": ["BoltzTraP2 interpolated the bands from 95 k-points that symmetry leaves distinct, and misses further points near the edges by about 1 meV.", "Each mass is that of one parabolic band with as many electrons and the same conductivity or Seebeck coefficient.", "The values without an axis are for grains of all orientations side by side.", "While one sign of carrier conducts, the coefficient depends on how the relaxation time changes with energy, and not on its length. The second set of values has scattering in proportion to the density of states, which in doped crystals missed measurements by more, nearly always falling short, and sometimes had the wrong sign.", "Doping only moves the Fermi level in the static crystal's bands, which is crude at 10²¹ per cm³. Phonon drag and polarons are left out, and whether the crystal can be so doped or so heated isn't calculated.", "The remaining notes are on the crystal's structure and ground state.", "In our tests on compounds of Rh, Ir, Pd, Pt or Au with oxygen or a halogen, the gap in r²SCAN was typically 30 to 50% narrower than HSE06's, which may itself be too wide."], "caution": "Some of these results are doubtful; see the notes after them.", "structure": {"cell": {"a": 7.623, "c": 7.556}, "sites": [["Rb", "3a", 0, 0, 0], ["Au", "3b", 0, 0, 0.5], ["F", "18f", 0.0558, 0.2234, 0.6505]], "relaxed_in": "r²SCAN", "starting_structure": "a calculated one from the Materials Cloud three-dimensional crystals database, as copied in the data set Massive Atomic Diversity"}, "values": {"net_doping_per_cm3": [1e+18, 1e+19, 1e+20, 1e+21], "seebeck_coefficient_microvolt_per_K": {"300 K": [-838, -639, -441, -243], "600 K": [-871, -672, -474, -274], "900 K": [-880, -682, -483, -283]}, "seebeck_coefficient_with_scattering_by_density_of_states_microvolt_per_K": {"300 K": [-818, -619, -421, -227], "600 K": [-863, -664, -466, -266], "900 K": [-876, -677, -478, -278]}, "seebeck_coefficient_by_axis_microvolt_per_K": {"a": {"300 K": [-827, -628, -430, -232], "600 K": [-863, -665, -466, -266], "900 K": [-875, -676, -478, -277]}, "c": {"300 K": [-858, -660, -461, -263], "600 K": [-882, -684, -486, -285], "900 K": [-888, -689, -491, -290]}}, "conductivity_over_relaxation_time_1e18_per_ohm_m_s": {"300 K": [0.0032, 0.032, 0.31, 3.0], "600 K": [0.002, 0.02, 0.2, 2.0], "900 K": [0.0015, 0.015, 0.15, 1.4]}, "conductivity_over_relaxation_time_by_axis_1e18_per_ohm_m_s": {"a": {"300 K": [0.0031, 0.031, 0.3, 2.9], "600 K": [0.0018, 0.018, 0.18, 1.8], "900 K": [0.0013, 0.013, 0.13, 1.2]}, "c": {"300 K": [0.0033, 0.033, 0.33, 3.3], "600 K": [0.0025, 0.025, 0.25, 2.4], "900 K": [0.0018, 0.018, 0.18, 1.8]}}, "fermi_level_above_the_conduction_band_bottom_eV": {"300 K": [-0.21, -0.15, -0.08, -0.02], "600 K": [-0.45, -0.33, -0.21, -0.09], "900 K": [-0.71, -0.53, -0.35, -0.17]}, "conductivity_mass_in_electron_masses": {"300 K": [8.9, 8.9, 9.0, 9.4], "600 K": [14, 14, 14, 14], "900 K": [19, 19, 19, 20]}, "seebeck_mass_in_electron_masses": {"300 K": [14, 14, 14, 14], "600 K": [9.3, 9.3, 9.3, 8.9], "900 K": [6.7, 6.7, 6.6, 6.4]}, "highest_power_factor_over_relaxation_time_1e10_W_per_m_K2_s": {"300 K": 18, "600 K": 15, "900 K": 11}, "doping_at_that_power_factor_per_cm3": {"300 K": 1e+21, "600 K": 1e+21, "900 K": 1e+21}, "seebeck_coefficient_at_that_power_factor_microvolt_per_K": {"300 K": -243, "600 K": -274, "900 K": -283}, "gap_of_these_bands_eV": 4.48}, "ground_state": {"method": "r²SCAN", "program": "dft", "energy_above_hull_meV_per_atom": 0, "magnetic_order": "none"}, "notes_on_the_results": {"notes": ["The electrons are so heavy that they may hop rather than move in bands, which the calculation assumes.", "The bands are r²SCAN's, corrected by a fit to HSE06's own levels at 48 k-points. Near the edges the fit misses a point that is left out of it by about 1 meV, on average.", "The bands have a gap of 4.48 eV, against a gap of 2.83 eV in r²SCAN with spin–orbit coupling.", "Within 0.3 eV of their bottom, the conduction bands have minima at the zone-boundary point k = (0.5, 0.5, 0) (3 valleys), at Γ (one valley, 0.03 eV higher), at the zone-boundary point k = (0, 1, 0.5) (one valley, 0.04 eV higher) and at Γ (one valley, 0.09 eV higher). Here k is in the reciprocal axes of the conventional cell. Valleys with a barrier of under 15 meV between them count as one.", "The highest power factor is sought among the dopings of 10¹⁷ to 10²¹ per cm³ that give the coefficient the carriers' own sign, and leave the Fermi level within 0.5 eV of the gap. At 300, 600 and 900 K it is still rising at one of those limits."]}, "run_times": {"this_property": ["r²SCAN+SOC single point with band energies, 3 runs (8 atoms, 81 k-points): from 6 s (bands at 15 k-points) to 10 s (bands at 56 k-points) on 16 vCPUs (AMD EPYC), summing to 24 s.", "r²SCAN+SOC single point with band energies (8 atoms, 81 k-points, bands at 12 k-points): 15 s on 4 vCPUs (AMD EPYC).", "Gaussian-process model of a hybrid's correction to the bands, 3 runs: 1 to 2 s each on 4 vCPUs (AMD EPYC), summing to 4 s.", "HSE06+SOC single point with band energies, 2 runs (8 atoms, 54 k-points, light settings): 55 s (bands at 16 k-points) and 67 s (bands at 20 k-points) on 16 vCPUs (AMD EPYC).", "BoltzTraP2, band interpolation and Boltzmann transport (8 atoms, 8 bands, 95 irreducible k-points): 6 s on 4 vCPUs (AMD EPYC).", "BoltzTraP2, band interpolation and search for valleys (8 atoms, 8 bands, 95 irreducible k-points): 2 s on 4 vCPUs (AMD EPYC).", "Together these used 41 vCPU-minutes."]}}